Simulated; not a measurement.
{"formula": "Ba3Er2P4S16", "space_group": "Pbcn", "property": "relaxed structure and ground state", "method": {"name": "optB86b-vdW", "program": "VASP 6.6.1", "in_general": "The crystal is relaxed with density functional theory in VASP, a plane-wave PAW code, using optB86b-vdW, a nonlocal van der Waals functional, with spin. DFT starts from a learned potential's guess (PET-MAD or PET-OMat) where that lies near the starting structure, and from the starting structure too where the guess goes far. A few collinear magnetic orders are tried wherever a moment survives, and the relaxation keeps the starting symmetry unless such an order lowers it. All this is at 0 K, for perfectly ordered crystals, without zero-point energy, spin–orbit coupling or a Hubbard U. VASP gives the energies, forces and stresses, and our own optimiser moves the atoms and the cell, with the stress corrected for the finite cutoff.", "caveats": ["Holding 4f in the core can leave false steps in formation energy against La and Lu, which keep it in the valence. We haven't measured them in optB86b-vdW. A frozen 4f shell overstates the lanthanides' contraction. In our r²SCAN tests against measured cells, insulators' volumes were typically 2% too large with Pr or Nd and 1 to 2% too small with Dy to Tm, against 0.5% too large with Y, La or Lu.", "Our PAW files hold the 4f electrons of Er in the core, as those of a trivalent ion, so its 4f moments and levels are left out unless a method treats that shell by name."]}, "notes": ["Er is calculated as trivalent, with its 4f electrons held in the core, so their moment and levels are left out.", "Holding 4f in the core can leave false steps in formation energy against La and Lu, which keep it in the valence. We haven't measured them in optB86b-vdW. A frozen 4f shell overstates the lanthanides' contraction. In our r²SCAN tests against measured cells, insulators' volumes were typically 2% too large with Pr or Nd and 1 to 2% too small with Dy to Tm, against 0.5% too large with Y, La or Lu."], "structure": {"cell": {"a": 19.001, "b": 10.2, "c": 12.548}, "sites": [["Ba", "4c", 0, 0.1185, 0.25], ["Ba", "8d", 0.2278, 0.214, 0.6134], ["Er", "8d", 0.0736, 0.3711, 0.8878], ["P", "8d", 0.1029, 0.4948, 0.14], ["P", "8d", 0.1308, 0.059, 0.9534], ["S", "8d", 0.0145, 0.3864, 0.0985], ["S", "8d", 0.0302, 0.1193, 0.9159], ["S", "8d", 0.0686, 0.317, 0.6704], ["S", "8d", 0.1468, 0.0671, 0.1175], ["S", "8d", 0.1498, 0.1231, 0.3954], ["S", "8d", 0.1532, 0.4333, 0.2723], ["S", "8d", 0.1693, 0.4957, 0.5126], ["S", "8d", 0.1927, 0.2077, 0.8871]], "relaxed_in": "optB86b-vdW", "starting_structure": "a measured one from the Crystallography Open Database", "before_relaxation": {"space_group": "Pbcn", "cell": {"a": 19.078, "b": 10.241, "c": 12.568}, "sites": [["Ba", "4c", 0, 0.1194, 0.25], ["Ba", "8d", 0.2274, 0.2111, 0.6118], ["Er", "8d", 0.0734, 0.3715, 0.8872], ["P", "8d", 0.1023, 0.4947, 0.1401], ["P", "8d", 0.1311, 0.062, 0.9516], ["S", "8d", 0.0155, 0.3874, 0.0987], ["S", "8d", 0.0315, 0.1196, 0.9151], ["S", "8d", 0.0689, 0.3196, 0.6696], ["S", "8d", 0.1469, 0.0697, 0.1135], ["S", "8d", 0.15, 0.1176, 0.3943], ["S", "8d", 0.1518, 0.4326, 0.2702], ["S", "8d", 0.1676, 0.4948, 0.5137], ["S", "8d", 0.192, 0.2083, 0.8853]]}}, "values": {"volume_Å3_per_atom": 24.32, "density_g_per_cm3": 3.78, "formation_energy_eV_per_atom": -1.251, "band_gap_eV": 2.26, "least_direct_gap_eV": 2.27, "magnetic_order_without_4f_moments": "none"}, "measured": ["The calculation began from the structure of COD 4000671 (Klawitter et al., Chemistry of Materials, 2005, doi:10.1021/cm051860n)."], "notes_on_the_results": {"notes": ["Relaxed Ba₃Er₂P₄S₁₆: space group Pbcn, 100 atoms in the primitive cell, 24.32 Å³ per atom, 3.78 g/cm³", "Neighbours: Ba1 has 8 S at 3.25 to 3.38 Å [distorted BaS₈ cube]. Ba2 has 9 S at 3.22 to 3.50 Å. Er has 8 S at 2.72 to 2.99 Å. P1 and P2 have 4 S at 2.02 to 2.09 Å. S1 and S3 have 1 P at 2.06 to 2.08 Å, 2 Er at 2.78 to 2.99 Å and 1 Ba at 3.28 to 3.34 Å. S2 and S6 have 1 P at 2.02 to 2.06 Å, 1 Er at 2.72 to 2.89 Å and 1 Ba at 3.25 to 3.37 Å. S4 has 1 P at 2.08 Å and 3 Ba (1 at 3.25, 1 at 3.27 and 1 at 3.29 Å). S5 has 1 P at 2.03 Å and 2 Ba at 3.25 and 3.38 Å. S7 and S8 have 1 P at 2.04 to 2.09 Å, 1 Er at 2.76 to 2.81 Å and 2 Ba at 3.22 to 3.50 Å. The shortest Ba–P distance is 3.82 Å.", "Formation energy: −1.251 eV per atom, from bcc Ba (space group Im-3m), hcp Er (space group P6_3/mmc), black P (space group Cmce; measured enthalpies usually start from red P or else from white P, which lies higher) and orthorhombic S₈ (space group Fddd).", "Magnetism: no moments survive from a start with parallel spins. Er's 4f moment is left out, since its 4f electrons are held in the core.", "Band gap (optB86b-vdW): 2.26 eV, indirect, from Γ to a point near k = (0.02, 0.24, 0.21). At their nearest, the two edges' k-points lie 0.18 Å⁻¹ apart. The least direct gap is 2.27 eV, at a point near k = (0, 0, 0.17). Here k is in the reciprocal axes of the conventional cell."]}, "run_times": {"this_calculation": ["The learned potential PET-OMat, first guess at the structure, which DFT may not use (100 atoms): 16 s on 4 vCPUs (AMD EPYC).", "VASP, optB86b-vdW single point, 2 runs (100 atoms): 30 min (4 k-points, spin-polarised, light settings) and 46 min (12 k-points) on 32 vCPUs (AMD EPYC).", "The learned potential PET-OMat, finite-difference Hessian to precondition DFT's relaxation (100 atoms): 37 s on 4 vCPUs (AMD EPYC).", "VASP, optB86b-vdW relaxation (100 atoms, 4 k-points, 5 steps): 92 min on 32 vCPUs (AMD EPYC).", "VASP, optB86b-vdW single point with band energies (100 atoms, 4 k-points, bands at 65 k-points): 5.8 h on 32 vCPUs (AMD EPYC).", "Together these used 276 vCPU-hours."]}}